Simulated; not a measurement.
{"material": "Ca₂In on InGaAs₂(001)", "family": "metallic compounds on III–V and II–VI semiconductors", "design": {"semiconductor": "InGaAs2", "face": "(001)", "contact": "Ca2In"}, "name": "Ca₂In on InGaAs₂(001)", "semiconductor": "InGaAs2", "semiconductor_face": "(001)", "contact": "Ca2In", "contact_structure": "relaxed from COD 7222694", "contact_space_group": "Pnma", "spin": "none, so any magnetic order is left out", "terminating_element": null, "segregated_element": null, "method": "Periodic cells of alternating semiconductor and contact, each with two interfaces and its own orientation of the contact, which takes the strain. The learned potential PET-MAD chose each cell's endings and arrangement. Our DFT code then relaxed all but the semiconductor's middle in r²SCAN (PAW, 480 eV). A barrier joins r²SCAN's Fermi level to the bulk's HSE06 band edges through the electrostatic potential in that middle, with spin–orbit coupling in the valence edge. It and the interface energy are means of the cell's two interfaces. The interface energy is against the bulk semiconductor and the strained contact, whose strain energy is the learned potential's, at the chemical potentials given, which are in the middle of any range that is left free, and against the pure element for any added atoms. That with no reservoir has each cell at the potentials that favour it least, of those that the two crystals allow with the difference between the two mixed elements held as given. A relaxation has settled once its forces are under 0.12 eV/Å and the next step promises under 0.03 eV, or once they are under 0.35 eV/Å and two steps have gained under 0.03 eV.", "check_against_measurements": {"summary": "This method failed its comparison with measurements on such contacts. Against 47 published barriers of cleanly laid contacts on III–V crystals, nearly all pure metals and two on an antimony-covered face, it was 0.30 eV off (root mean square), and 0.19 eV too low on average. The difference between two contacts on one crystal was 0.22 eV off, which is worse than the 0.17 eV of predicting none, though the difference between two semiconductors under one metal did beat that. These compounds, the ordered alloys and interface energies are unchecked. So these values are this method's, and aren't known to be a real contact's.", "properties": {}}, "notes": ["arsenic's chemical potential is against its layers as r²SCAN relaxed them, which lie much further apart than in grey arsenic", "every interface is clean and at 0 K; the search lets the outer 3 to 4 Å of each crystal mix, which for a reactive metal can take up most or all of the contact, as that may be only 11 Å thick", "the search is short and can miss the lowest arrangement, and the barriers have no image lowering or band bending", "the k-mesh is shifted to leave out the zone's centre, so states at a band's very edge aren't sampled; a negative barrier means that the Fermi level lies in the band, and its size is rough", "VASP supplied the band edges' small steps from the k-mesh to the true extrema, and the spin–orbit shift", "the two mixed elements' chemical potentials differ as the energies of formation of InAs and GaAs do, or as nearly as the contact allows", "InGaAs₂ is an ordered crystal, which stands for the alloy with equal parts"], "caution": "Some of these results are doubtful; see the notes after them.", "electron_barrier_eV": -0.62, "hole_barrier_eV": 1.14, "hse06_band_gap_eV": 0.52, "interface_energy_J_per_m2": -1.34, "interface_energy_with_no_reservoir_J_per_m2": -1.1, "values_are": "means over the cells", "cells_without_a_result": 0, "barrier_standard_error_eV": 0.14, "barrier_standard_error_is": "from the 0.14 eV by which such a contact's cells usually scatter", "chemical_potentials_against_the_elements_eV": {"In": -0.36, "Ga": -0.49, "As": -0.36, "Ca": -0.52}, "cells": [{"contact_face": "(110)", "contact_strains_percent": [3.1, -6.3], "area_angstrom2": 86.3, "formula": "As45Ca28Ga20In32", "electron_barrier_eV": -0.62, "hole_barrier_eV": 1.14, "interface_energy_J_per_m2": -1.34, "depth_of_the_deepest_atom_whose_bonding_differs_from_the_bulks_angstrom": 4.8, "k_mesh": [4, 4, 1], "largest_force_eV_per_angstrom": 0.086, "relaxation_settled": true, "thickest_mixed_layer_angstrom": 5.4, "contact_atoms": 40, "contact_atoms_over_3.6_angstrom_from_the_semiconductors": 16, "structure_from_the_learned_potential": {"lattice_angstrom": [[4.154, 8.308, 0.0], [-8.308, 4.154, 0.0], [-0.346, 3.29, 38.936]], "species": ["In", "Ca", "In", "As", "Ca", "As", "Ca", "Ca", "Ca", "As", "As", "Ca", "In", "As", "Ca", "In", "In", "In", "In", "Ca", "Ca", "As", "As", "As", "As", "As", "Ga", "Ga", "Ga", "Ga", "Ga", "As", "As", "As", "As", "As", "In", "In", "In", "In", "In", "As", "As", "As", "As", "As", "Ga", "Ga", "Ga", "Ga", "Ga", "As", "As", "As", "As", "As", "In", "In", "In", "In", "In", "As", "As", "As", "As", "As", "Ga", "Ga", "Ga", "Ga", "Ga", "As", "As", "As", "As", "As", "In", "In", "In", "In", "In", "As", "As", "As", "As", "As", "Ca", "Ga", "Ga", "Ga", "Ga", "Ga", "As", "As", "As", "Ca", "As", "Ca", "Ca", "Ca", "Ca", "As", "Ca", "In", "Ca", "In", "In", "In", "Ca", "Ca", "Ca", "In", "In", "Ca", "Ca", "Ca", "Ca", "In", "In", "Ca", "Ca", "Ca", "Ca", "In", "In"], "cartesian_positions_angstrom": [[-8.493, 5.304, -17.674], [-2.45, 2.715, -15.653], [-4.196, 10.605, -17.038], [-5.859, 6.828, -14.562], [-3.336, 8.462, -14.775], [-1.384, 11.03, -14.297], [0.304, 8.704, -13.143], [-3.809, 4.85, -13.148], [-8.039, 4.579, -14.268], [2.676, 6.391, -12.904], [-1.658, 2.39, -12.969], [0.278, 4.552, -13.45], [-5.178, 7.878, -12.094], [-2.359, 7.588, -12.112], [-2.787, 10.605, -11.617], [2.156, 7.344, -10.392], [-6.114, 5.392, -10.547], [-2.046, 1.94, -10.323], [-2.125, 5.215, -10.34], [-6.226, 8.377, -9.18], [-2.086, 8.263, -9.23], [0.021, 6.247, -8.824], [-4.297, 2.132, -8.909], [-4.094, 10.408, -8.823], [0.096, 2.079, -8.784], [-4.172, 6.214, -8.665], [-4.229, 4.11, -7.366], [-4.158, 8.342, -7.086], [0.083, -0.004, -7.369], [-0.18, 4.155, -7.296], [0.227, 8.439, -7.379], [-6.23, 4.145, -5.932], [1.985, 4.164, -5.924], [2.179, 8.31, -5.952], [-2.177, 4.146, -5.936], [-1.967, 8.316, -5.959], [-2.077, 10.385, -4.323], [-6.231, 6.231, -4.323], [2.077, 6.231, -4.323], [-2.077, 2.077, -4.323], [-2.077, 6.231, -4.323], [-4.154, 2.077, -2.726], [-4.154, 6.231, -2.726], [-4.154, 10.385, -2.726], [0.0, 2.077, -2.726], [0.0, 6.231, -2.726], [-4.154, 4.154, -1.363], [-4.154, 8.308, -1.363], [0.0, 0.0, -1.363], [0.0, 4.154, -1.363], [0.0, 8.308, -1.363], [-6.231, 4.154, 0.0], [2.077, 4.154, 0.0], [2.077, 8.308, 0.0], [-2.077, 4.154, 0.0], [-2.077, 8.308, 0.0], [-2.077, 10.385, 1.597], [-6.231, 6.231, 1.597], [2.077, 6.231, 1.597], [-2.077, 2.077, 1.597], [-2.077, 6.231, 1.597], [-4.154, 2.077, 3.195], [-4.154, 6.231, 3.195], [-4.154, 10.385, 3.195], [0.0, 2.077, 3.195], [0.0, 6.231, 3.195], [-4.154, 4.154, 4.557], [-4.154, 8.308, 4.557], [0.0, 0.0, 4.557], [0.0, 4.154, 4.557], [0.0, 8.308, 4.557], [-6.233, 4.226, 5.921], [2.082, 4.178, 5.932], [2.068, 8.251, 5.972], [-2.086, 4.08, 5.903], [-2.052, 8.311, 6.001], [-1.995, 10.515, 7.493], [-2.118, 2.031, 7.519], [-1.91, 6.104, 7.464], [-6.189, 6.29, 7.525], [2.056, 6.179, 7.605], [-0.004, 2.03, 9.064], [-4.13, 10.337, 9.212], [-4.107, 2.153, 9.214], [-4.088, 6.344, 9.153], [0.028, 6.105, 9.309], [-1.705, 8.304, 9.782], [4.084, 8.381, 10.485], [-0.181, 3.98, 10.522], [-4.141, 4.251, 10.424], [-4.547, 8.286, 10.675], [1.823, 8.321, 11.733], [-6.253, 4.185, 11.84], [-2.173, 3.979, 12.184], [1.816, 4.134, 12.151], [-4.058, 10.613, 12.658], [-2.572, 8.193, 12.521], [-0.238, 6.332, 12.626], [-0.249, 10.262, 12.534], [-4.487, 6.055, 12.991], [-0.052, 1.892, 13.229], [2.328, 7.742, 14.372], [2.284, 4.768, 15.05], [-5.301, 3.288, 15.252], [-2.41, 8.606, 15.459], [0.04, 6.769, 15.952], [0.119, 2.937, 16.372], [-5.238, 6.062, 16.437], [-2.305, 4.707, 15.457], [4.267, 7.626, 16.719], [-2.835, 1.349, 16.346], [-4.881, 3.514, 18.231], [-4.255, 8.473, 18.09], [1.17, 5.604, 18.657], [-0.925, 8.644, 18.948], [1.387, 1.992, 19.267], [-3.273, 5.929, 19.723], [-1.669, 3.295, 18.707], [2.425, 8.619, 19.369], [-3.412, 10.873, 20.358], [-3.427, 2.564, 21.389], [2.732, 3.968, 22.322], [0.999, 7.294, 22.063], [-1.848, 9.019, 22.529], [-5.672, 4.765, 22.083]]}, "structure_relaxed_in_r2scan": {"lattice_angstrom": [[4.154, 8.308, 0.0], [-8.308, 4.154, 0.0], [-0.326, 3.339, 38.935]], "species": ["In", "Ca", "In", "As", "Ca", "As", "Ca", "Ca", "Ca", "As", "As", "Ca", "In", "As", "Ca", "In", "In", "In", "In", "Ca", "Ca", "As", "As", "As", "As", "As", "Ga", "Ga", "Ga", "Ga", "Ga", "As", "As", "As", "As", "As", "In", "In", "In", "In", "In", "As", "As", "As", "As", "As", "Ga", "Ga", "Ga", "Ga", "Ga", "As", "As", "As", "As", "As", "In", "In", "In", "In", "In", "As", "As", "As", "As", "As", "Ga", "Ga", "Ga", "Ga", "Ga", "As", "As", "As", "As", "As", "In", "In", "In", "In", "In", "As", "As", "As", "As", "As", "Ca", "Ga", "Ga", "Ga", "Ga", "Ga", "As", "As", "As", "Ca", "As", "Ca", "Ca", "Ca", "Ca", "As", "Ca", "In", "Ca", "In", "In", "In", "Ca", "Ca", "Ca", "In", "In", "Ca", "Ca", "Ca", "Ca", "In", "In", "Ca", "Ca", "Ca", "Ca", "In", "In"], "cartesian_positions_angstrom": [[-8.525, 5.306, -17.679], [-2.443, 2.708, -15.669], [-4.236, 10.556, -17.035], [-5.876, 6.794, -14.592], [-3.365, 8.493, -14.762], [-1.378, 11.018, -14.265], [0.258, 8.676, -13.21], [-3.767, 4.842, -13.205], [-8.049, 4.52, -14.314], [2.665, 6.327, -12.801], [-1.67, 2.346, -12.968], [0.263, 4.531, -13.436], [-5.175, 7.786, -12.131], [-2.378, 7.609, -12.073], [-2.79, 10.613, -11.612], [2.157, 7.338, -10.348], [-6.156, 5.397, -10.56], [-2.061, 1.888, -10.355], [-2.107, 5.232, -10.344], [-6.21, 8.388, -9.206], [-2.091, 8.286, -9.215], [0.017, 6.261, -8.769], [-4.287, 2.155, -8.9], [-4.098, 10.419, -8.775], [0.087, 2.079, -8.784], [-4.17, 6.205, -8.654], [-4.223, 4.116, -7.364], [-4.155, 8.324, -7.068], [0.088, -0.001, -7.374], [-0.18, 4.157, -7.294], [0.237, 8.442, -7.37], [-6.225, 4.151, -5.915], [1.982, 4.163, -5.897], [2.196, 8.316, -5.932], [-2.182, 4.146, -5.918], [-1.958, 8.317, -5.927], [-2.077, 10.385, -4.323], [-6.231, 6.231, -4.323], [2.077, 6.231, -4.323], [-2.077, 2.077, -4.323], [-2.077, 6.231, -4.323], [-4.154, 2.077, -2.726], [-4.154, 6.231, -2.726], [-4.154, 10.385, -2.726], [0.0, 2.077, -2.726], [0.0, 6.231, -2.726], [-4.154, 4.154, -1.363], [-4.154, 8.308, -1.363], [0.0, 0.0, -1.363], [0.0, 4.154, -1.363], [0.0, 8.308, -1.363], [-6.231, 4.154, 0.0], [2.077, 4.154, 0.0], [2.077, 8.308, 0.0], [-2.077, 4.154, 0.0], [-2.077, 8.308, 0.0], [-2.077, 10.385, 1.597], [-6.231, 6.231, 1.597], [2.077, 6.231, 1.597], [-2.077, 2.077, 1.597], [-2.077, 6.231, 1.597], [-4.154, 2.077, 3.195], [-4.154, 6.231, 3.195], [-4.154, 10.385, 3.195], [0.0, 2.077, 3.195], [0.0, 6.231, 3.195], [-4.154, 4.154, 4.557], [-4.154, 8.308, 4.557], [0.0, 0.0, 4.557], [0.0, 4.154, 4.557], [0.0, 8.308, 4.557], [-6.234, 4.23, 5.897], [2.079, 4.178, 5.914], [2.071, 8.252, 5.945], [-2.087, 4.083, 5.879], [-2.055, 8.312, 5.97], [-2.019, 10.514, 7.488], [-2.111, 2.035, 7.517], [-1.945, 6.106, 7.468], [-6.18, 6.289, 7.541], [2.06, 6.183, 7.61], [-0.0, 2.02, 9.052], [-4.13, 10.326, 9.19], [-4.118, 2.183, 9.16], [-4.075, 6.374, 9.144], [0.021, 6.08, 9.26], [-1.633, 8.309, 9.838], [4.119, 8.346, 10.456], [-0.183, 3.971, 10.519], [-4.115, 4.264, 10.402], [-4.531, 8.302, 10.708], [1.864, 8.303, 11.711], [-6.221, 4.173, 11.775], [-2.162, 3.971, 12.12], [1.812, 4.11, 12.145], [-3.963, 10.642, 12.78], [-2.588, 8.171, 12.513], [-0.246, 6.326, 12.676], [-0.207, 10.258, 12.583], [-4.482, 6.014, 13.041], [-0.074, 1.897, 13.264], [2.264, 7.786, 14.29], [2.221, 4.764, 15.089], [-5.313, 3.295, 15.234], [-2.438, 8.625, 15.536], [-0.001, 6.794, 15.94], [0.052, 2.848, 16.392], [-5.302, 6.064, 16.436], [-2.324, 4.733, 15.59], [4.264, 7.604, 16.705], [-2.849, 1.37, 16.331], [-4.926, 3.518, 18.2], [-4.241, 8.466, 18.127], [1.184, 5.588, 18.635], [-0.895, 8.635, 18.95], [1.383, 2.001, 19.271], [-3.286, 5.908, 19.692], [-1.695, 3.288, 18.71], [2.452, 8.59, 19.33], [-3.374, 10.86, 20.348], [-3.411, 2.585, 21.403], [2.719, 3.983, 22.273], [0.997, 7.333, 22.037], [-1.798, 9.128, 22.636], [-5.659, 4.794, 22.088]]}}], "notes_on_the_results": {"notes": ["at electron barriers under 0.17 eV the Fermi level is inside r²SCAN's own conduction band, whose electrons may hold the barrier up", "in its cell the two crystals have mixed, so the interface isn't abrupt: the barrier there is that of the mixed layer found, and not of the contact's own crystal and face, and the interface energy includes the heat of that reaction, as far as this thin cell and short search let it go", "the search could add or remove atoms at the chemical potentials given, as if from a reservoir, and the interface energy includes what that gained; had the two crystals been their only source, with pure elements left over or the alloy's proportions shifted, the same cells would give −1.10 J/m², or less if those elements reacted in turn", "in cell 1 the thin contact has sheared, changed its structure or lost its order, as most atoms in its middle have left its crystal's sites, and the interface energy includes what that gained", "along (001) this ordered alloy is a stack of pure planes, and the search tried only three of each face's four endings, so which parent compound's layer meets the contact, and a surplus of up to a plane, may come from that limit or from only a slight preference", "the calculated gap is 0.2 to 0.4 eV narrower than the measured one"]}, "run_times": ["structure search with the learned potential PET-MAD (125 atoms): 465 s on 16 vCPUs (AMD EPYC).", "r²SCAN relaxation in our DFT code (125 atoms): 136 s on 16 vCPUs (AMD EPYC).", "r²SCAN single point in our DFT code (125 atoms): 484 s on 60 vCPUs (Intel Xeon)."]}